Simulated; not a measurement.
{"formula": "Ba2WO5", "space_group": "Pnma", "property": "band gap", "method": {"name": "HSE06, without phonons or spin–orbit coupling, but for the values that name the coupling", "program": "dft", "known_error": "In our tests on 35 oxides of early transition metals to which it gave over 4 eV, HSE06's gap was always wider than the measured one, mostly an edge of absorption, by 1.0 eV on average."}, "notes": ["HSE06's band edges were sought on its k-mesh, at points where the ground state's bands lie at or near their edges, and where its own levels pointed to a narrower gap. So a place that symmetry doesn't fix is usually taken from those bands, and is only rough.", "The change that spin–orbit coupling makes to the gap is from HSE06 made self-consistent with it.", "Coordinates of k are in the reciprocal axes of the conventional cell."], "structure": {"cell": {"a": 7.422, "b": 5.736, "c": 11.533}, "sites": [["Ba", "4c", 0.0218, 0.25, 0.2143], ["Ba", "4c", 0.3229, 0.25, 0.9158], ["W", "4c", 0.322, 0.25, 0.5657], ["O", "4a", 0, 0, 0], ["O", "4c", 0.2251, 0.25, 0.4092], ["O", "4c", 0.4734, 0.25, 0.6947], ["O", "8d", 0.1768, 0.0103, 0.6143]], "relaxed_in": "r²SCAN", "starting_structure": "a calculated one from the Materials Project"}, "values": {"band_gap_eV": 4.27, "gap_type": "indirect", "valence_top_at": "near k = (0, 0.39, 0)", "conduction_bottom_at": "zone-boundary point k = (0.5, 0, 0.5)", "least_direct_gap_eV": 4.33, "least_direct_gap_at": "zone-boundary point k = (0.5, 0, 0.5)", "band_gap_with_spin_orbit_eV": 4.25, "least_direct_gap_with_spin_orbit_eV": 4.3}, "measured": ["Measured: band gap 3.9 eV (powder, UV-vis diffuse reflectance)."], "ground_state": {"method": "r²SCAN", "program": "dft", "energy_above_hull_meV_per_atom": 0, "band_gap_eV": 3.25, "band_gap_with_spin_orbit_eV": 3.23, "magnetic_order": "none"}, "run_times": {"this_property": ["HSE06 single point with band energies, 2 runs (32 atoms): 85 s (8 k-points, bands at 2 k-points) and 2.5 min (18 k-points, bands at 3 k-points) on 16 vCPUs (AMD EPYC).", "HSE06+SOC single point with band energies (32 atoms, 8 k-points, bands at 2 k-points): 8.6 min on 32 vCPUs (AMD EPYC).", "Together these used 5.6 vCPU-hours."]}}